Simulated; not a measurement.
{"formula": "Ti3GeO8", "space_group": "C222", "property": "point defect", "of": {"defect": "interstitial Ti"}, "method": {"name": "HSE06 supercell at one k-point, with the atoms held where r²SCAN left them after a search in PBEsol, and corrected for its size", "program": "VASP 6.6.1, with our DFT code for the band gap and the permittivities, and pydefect 0.10.1 for the correction", "known_error": "This sort of defect wasn't checked systematically, but donors' levels deeper than 0.1 eV were 0.3 eV from measured ones on average, and anion vacancies' 0.5 eV."}, "notes": ["Charges from +4 to +2 were calculated, in a supercell of 72 atoms whose images lie 9.6 Å apart. There, at one mean-value k-point, away from Γ, VASP relaxed eight defect structures with PBEsol, and then, with r²SCAN, the best at each charge that the defect held. A relaxation stops, often at its first step in the second functional, once it is predicted to gain under 4 meV more in the first or 8 meV in the second, and that gain is counted. One that runs out of steps may have up to 50 meV left. The size correction (after Kumagai and Oba) uses a static permittivity of 21 to 34 by axis.", "VASP then ran HSE06 on four of the defect's structures and on the perfect cell, with the atoms held. Those are the states that were stable in r²SCAN or might become so, with any other spin that lay lowest in PBEsol but that neither of the two could hold, and the hybrid hasn't tested any other charge. The valence-band top is the perfect cell's highest level, moved by r²SCAN's step from its k-point to the true top, and the gap of 4.0 eV is HSE06's by our DFT code.", "Where Ti has a partly filled d or f shell, its levels are less sure, since its structures and spins come from semilocal functionals, and a hybrid too can misplace such a shell.", "Each charge's spin was chosen at a k-point that splits degenerate levels, and in PBEsol unless another came close there, so a higher one may be the true one. Only its likeliest places were calculated, so a lower one may have been missed. Only the nearest neighbours are listed, so longer bonds may be left out.", "In such a compound of Ti, HSE06's gap may be too wide as well as too narrow, and the levels' depths err with it.", "The remaining notes are on the crystal's structure and ground state.", "The gap in r²SCAN is typically 20 to 30% too narrow, by our tests."], "caution": "Some of these results are doubtful; see the notes after them.", "structure": {"cell": {"a": 5.296, "b": 9.565, "c": 5.297}, "sites": [["Ti", "2a", 0, 0, 0], ["Ti", "4k", 0.25, 0.25, 0.7498], ["Ge", "2c", 0.5, 0, 0.5], ["O", "4g", 0, 0.2047, 0], ["O", "4h", 0, 0.301, 0.5], ["O", "8l", 0.2472, 0.4593, 0.7456]], "relaxed_in": "r²SCAN", "starting_structure": "a calculated one from the Alexandria database"}, "values": {"host_band_gap_eV": 3.96, "stable_charges": null, "transition_levels": [{"charges": "+4/+3", "above_valence_band_eV": 3.29, "below_conduction_band_eV": 0.67}, {"charges": "+3/+2", "above_valence_band_eV": 3.65, "below_conduction_band_eV": 0.32}, {"charges": "+2/+1", "above_valence_band_eV": null, "below_conduction_band_eV": null}, {"charges": "+1/0", "above_valence_band_eV": null, "below_conduction_band_eV": null}]}, "ground_state": {"method": "r²SCAN", "program": "our DFT code", "energy_above_hull_meV_per_atom": 30, "magnetic_order": "none"}, "notes_on_the_results": {"notes": ["As the Fermi level rises through the gap, the defect's charge seems to go from +4 to +3, then +2, then +1, then 0. (+4/+3) lies 3.29 eV above the valence-band top and 0.67 eV below the conduction-band bottom. (+3/+2) lies 3.65 eV above the valence-band top and 0.32 eV below the conduction-band bottom. (+2/+1) isn't settled: at a charge of +1, its electron might trap itself in so polar a crystal, and no distortion that would trap it was calculated. (+1/0) isn't settled: at a charge of +1, its electron might trap itself in so polar a crystal, and no distortion that would trap it was calculated. It isn't known whether the defect can turn negative.", "Counting from the valence-band top, the study from r²SCAN's energies, in the same gap, has (+4/+3) at 3.15 eV; (+3/+2) unsettled at 3.57 eV; (+2/+1) not settled; (+1/0) not settled. That study's energy at a charge of +3 isn't plain r²SCAN's, whose self-interaction tends to spread a carrier. The trapped electron's energy is taken from its orbital, as calculated in the same structure without that carrier. Not all of that study's levels are settled.", "At a charge of +4, it has 5 O at 1.81 to 1.90 Å, and one O atom has moved 0.7 Å towards it. At a charge of +3, with one unpaired electron and 88% of the atoms' spin on three Ti, it has 5 O at 1.89 to 1.96 Å. At a charge of +2, it has 5 O at 1.91 to 1.98 Å.", "At a charge of +2, HSE06 leaves a force of 0.8 eV/Å, net of any in the perfect cell, on an atom, so that state might gain up to some tenths of an eV by relaxing. With self-interaction taken out, the study in r²SCAN traps an electron 0.82 eV from the conduction-band bottom, at a charge of +3. Methods can differ by half an eV or more on such a carrier, even on one structure."]}, "run_times": {"this_property": ["Our DFT code, r²SCAN single point (12 atoms, 72 k-points): 13 s on 4 vCPUs (Intel Xeon Platinum 8259CL).", "Our DFT code, HSE06 single point with band energies (12 atoms, 90 k-points, bands at 4 k-points): 68 s on 16 vCPUs (AMD EPYC).", "Our DFT code, r²SCAN single point with band energies (12 atoms, 162 k-points, bands at 4 k-points): 10 s on 4 vCPUs (AMD EPYC 9R45).", "Our DFT code, r²SCAN DFPT Γ-point phonons, permittivity and Born charges with their ground state (12 atoms, 5×5×5 k-mesh, further k-points of its own for the field's response): 3.0 min on 4 vCPUs (Intel Xeon Platinum 8488C).", "pydefect, finite-size charge corrections, 23 runs: 2 to 4 s each on 4 vCPUs, summing to 59 s.", "Its runs, timed or not, include those on the perfect crystal, and the semilocal search for the defect's structures."]}}